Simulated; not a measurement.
{"material": "amorphous SiO₂/largely crystalline HfO₂ with an oxide layer of 75% Pb and 25% V", "family": "dipole layers between amorphous silica and largely crystalline hafnia", "design": {"dopant": "Pb", "codopant": "V", "share": 25}, "added_cations_1e14_per_cm2": {"Pb": 5.44, "V": 1.81}, "method": "Learned potentials made this structure. NEP89 quenched the two films, and PET-MAD relaxed them, and then, with every mass set to 25 u, melted the middle of the stack at 5000 K, held it at 3200 K for 4.5 ps, cooled it to 1400 K in 9 ps and then to 100 K, and relaxed it. r²SCAN at 500 eV (PAW, Γ point, dipole correction) then relaxed it for up to 12 steps, towards 0.12 eV/Å. Atoms tagged 0 stayed where the potentials put them, and those tagged 2 moved as one body. The undoped stacks' and crystalline oxides' values were calculated beforehand in the DFT code, with the same PAW files. A threshold shift is the vacuum step of a blank, which is the same stack with a layer of HfO₂, less this stack's.", "check_against_measurements": "This method missed its check: for six elements, differences between mean shifts were 0.32 V off, where 0.25 was allowed and predicting no change gives 0.44. That supports a large change's direction, and not its size. The other quantities are unchecked. No measured shift was compared for Pb. No measured shift was compared for V.", "limits": "There is no silicon channel, gate metal or fixed charge, and the layer was put at the interface by hand. The potentials have no explicit long-range electrostatics. PET-MAD's energies favour large dipoles more than r²SCAN's do, so it probably exaggerates differences between layers. The slab's free faces can set its gap. The melt's height is fixed by an assumed volume for each oxide, which the added thickness mostly repeats.", "note": "This is one small glass. Its step scatters from glass to glass by 0.6 to 1.2 V, depending on the layer, so only the mean of many is a prediction. A state's shares are as the DFT code divides it among the atoms, and another division would give other shares.", "zero_of_the_shifts": "The blank only adds HfO₂ to HfO₂, which should shift nothing, yet its vacuum step lies 0.26 ± 0.05 V from that of the stack with no layer, for an unknown cause. So the zero of these shifts is unsure by about that much, and those from the blank were mostly more negative than the measured ones.", "threshold_shift_of_all_cells_V": {"mean": -0.784, "standard_error": 0.07, "cells": 127, "mean_from_the_stack_with_no_layer": -0.523}, "r2SCAN": {"vacuum_step_hafnia_less_silica_eV": -1.458, "slab_gap_eV": 1.99, "highest_filled_state_shares": {"O": 0.73, "Si": 0.0, "Hf": 0.03, "Pb": 0.21, "V": 0.04}, "lowest_empty_state_shares": {"O": 0.25, "Si": 0.0, "Hf": 0.04, "Pb": 0.0, "V": 0.7}, "threshold_shift_V": -0.168, "largest_force_left_eV_per_angstrom": 0.104, "dopants": {"Pb": {"effective_coordination_number": 3.55, "oxygen_bond_angstrom": 2.365, "share_of_its_oxygens_on_Si": 0.52, "share_of_its_oxygens_on_Hf": 0.48}, "V": {"effective_coordination_number": 3.85, "oxygen_bond_angstrom": 1.728, "share_of_its_oxygens_on_Si": 0.11, "share_of_its_oxygens_on_Hf": 0.56}}, "Si_O_Si_bridges": 42, "oxygens_on_one_Si": 12, "O_O_bonds": 0}, "structure_from_the_learned_potentials": {"cell_angstrom": [10.5, 10.5, 30.0], "elements": "O Si O O O O O O O O O O O Si Si Si O O Si Si O O O O Si Si O Si Si O Si O Si O O O O Si O Si Si O O O Si O O O O O Si O O O O O O O Si O Si O Si O O Si Si Si Si O O O O Hf O O O Hf O O O Hf O O Hf O O Hf Hf O O Hf O O O O Hf O O O O Hf Hf O Hf O Hf Hf O Hf O O O Hf O O Hf O O Hf O O O Hf Hf O Hf O O O O Hf Hf O O Hf O O O O O Hf O O Pb O O O V Pb Pb Pb Pb O Pb O O O O O V O O", "tags": "1001100011101111001100100000111001101100011111010110100111100001110011001211212221112211222111111221212222212112122211212211211122122112211122211111111111111111111", "positions_angstrom": [[2.102, 4.123, 19.076], [8.002, 7.991, 6.203], [7.133, 3.147, 7.574], [7.782, 6.82, 9.758], [1.015, 5.839, 10.676], [8.863, 3.274, 5.666], [6.727, 7.056, 5.816], [1.797, 2.548, 8.653], [8.615, 6.04, 14.714], [2.458, 5.151, 15.605], [3.384, 7.077, 10.816], [3.029, 1.208, 6.739], [9.203, 6.471, 12.102], [2.602, 10.263, 14.815], [9.578, 2.961, 11.978], [3.731, 5.156, 14.592], [7.755, 9.486, 5.541], [6.931, 1.698, 5.317], [3.781, 3.286, 11.978], [2.965, 0.1, 11.844], [6.109, 5.636, 7.949], [7.339, 0.576, 7.677], [8.074, 3.644, 11.732], [2.779, 5.827, 8.554], [5.842, 5.8, 6.362], [6.678, 1.872, 8.444], [9.803, 2.257, 8.121], [6.895, 0.259, 6.118], [3.804, 8.692, 9.567], [0.948, 6.53, 13.247], [0.162, 5.781, 12.068], [10.271, 7.116, 8.334], [10.006, 3.238, 6.803], [1.445, 10.043, 11.44], [5.414, 3.135, 11.891], [5.298, 10.439, 6.121], [6.133, 5.016, 10.345], [6.651, 3.583, 10.928], [10.113, 4.796, 7.249], [2.876, 5.554, 6.955], [8.895, 7.682, 8.992], [6.942, 2.297, 9.962], [9.498, 1.93, 13.201], [3.986, 9.75, 10.868], [8.176, 6.889, 13.342], [10.322, 2.37, 10.652], [8.03, 8.326, 7.787], [3.185, 4.359, 10.897], [1.516, 6.285, 6.37], [3.603, 3.927, 13.5], [0.842, 9.43, 9.977], [4.183, 9.732, 8.286], [3.4, 10.105, 13.351], [0.881, 2.665, 6.154], [4.234, 6.1, 6.231], [9.832, 8.708, 10.033], [3.143, 1.76, 11.792], [2.117, 8.647, 9.32], [2.602, 5.776, 10.218], [3.01, 3.944, 6.761], [10.464, 6.344, 6.91], [6.355, 4.455, 5.546], [4.367, 0.51, 7.324], [0.01, 4.206, 12.478], [0.581, 0.288, 9.145], [6.25, 6.355, 9.383], [2.219, 2.569, 7.073], [7.271, 3.165, 5.961], [0.404, 1.876, 9.224], [5.262, 7.68, 9.454], [9.401, 7.14, 5.904], [5.075, 1.674, 8.227], [5.743, 6.311, 19.296], [9.201, 9.997, 24.255], [5.313, 1.233, 18.466], [7.08, 9.819, 20.385], [5.701, 8.534, 22.862], [9.144, 6.052, 20.542], [2.201, 0.757, 22.675], [2.202, 3.282, 22.864], [7.452, 0.791, 24.631], [5.557, 8.231, 20.135], [9.442, 6.801, 18.627], [4.057, 7.353, 21.083], [7.45, 7.415, 23.152], [3.95, 6.042, 24.623], [2.033, 6.836, 18.858], [2.053, 0.512, 20.491], [2.202, 9.999, 24.257], [3.952, 8.849, 24.683], [9.199, 0.751, 22.672], [5.734, 1.038, 20.529], [7.599, 1.787, 21.091], [0.245, 4.834, 20.685], [10.173, 9.295, 17.605], [7.331, 7.148, 21.066], [5.337, 6.242, 17.358], [3.952, 0.791, 24.627], [2.202, 8.532, 22.864], [1.532, 0.916, 14.52], [5.702, 6.008, 22.67], [2.12, 5.699, 20.456], [3.951, 2.166, 23.156], [9.201, 3.277, 22.867], [5.702, 4.751, 24.252], [7.448, 3.601, 24.682], [3.95, 7.418, 23.153], [3.918, 10.235, 18.039], [7.45, 8.849, 24.678], [3.815, 3.16, 19.219], [4.423, 9.962, 20.213], [0.453, 3.598, 24.682], [7.851, 4.622, 20.144], [5.702, 10.0, 24.255], [9.203, 8.528, 22.864], [0.449, 6.039, 24.632], [8.864, 0.268, 20.606], [4.876, 4.32, 17.855], [9.205, 6.001, 22.671], [1.576, 6.911, 14.996], [2.196, 6.006, 22.673], [3.952, 3.601, 24.681], [0.567, 1.83, 20.944], [0.673, 8.249, 19.087], [0.451, 7.412, 23.157], [0.004, 6.911, 16.231], [5.945, 5.064, 20.803], [9.228, 4.615, 16.961], [0.452, 8.848, 24.683], [7.451, 6.042, 24.623], [4.947, 8.356, 18.068], [2.201, 4.75, 24.255], [7.45, 2.164, 23.157], [0.436, 7.312, 20.957], [3.832, 1.87, 21.041], [0.452, 2.163, 23.156], [5.701, 3.283, 22.861], [0.438, 1.473, 17.145], [5.802, 3.138, 20.021], [0.184, 9.863, 20.381], [5.704, 0.757, 22.675], [9.202, 4.749, 24.255], [0.449, 0.789, 24.627], [2.715, 1.439, 18.812], [9.693, 10.05, 13.697], [8.895, 0.48, 15.756], [8.757, 0.98, 18.691], [8.031, 8.464, 13.507], [9.039, 6.218, 16.872], [0.067, 3.2, 19.142], [7.086, 4.394, 14.395], [0.474, 2.705, 15.102], [6.974, 3.035, 18.106], [2.239, 9.526, 18.942], [4.954, 7.738, 12.561], [5.135, 5.258, 15.412], [1.839, 8.848, 15.061], [3.598, 10.459, 16.083], [7.215, 6.421, 16.957], [3.926, 4.666, 20.702], [9.666, 0.381, 17.253], [6.722, 6.144, 13.026], [3.546, 6.673, 13.992]]}, "structure_after_r2SCAN": {"cell_angstrom": [10.5, 10.5, 30.0], "elements": "O Si O O O O O O O O O O O Si Si Si O O Si Si O O O O Si Si O Si Si O Si O Si O O O O Si O Si Si O O O Si O O O O O Si O O O O O O O Si O Si O Si O O Si Si Si Si O O O O Hf O O O Hf O O O Hf O O Hf O O Hf Hf O O Hf O O O O Hf O O O O Hf Hf O Hf O Hf Hf O Hf O O O Hf O O Hf O O Hf O O O Hf Hf O Hf O O O O Hf Hf O O Hf O O O O O Hf O O Pb O O O V Pb Pb Pb Pb O Pb O O O O O V O O", "tags": "1001100011101111001100100000111001101100011111010110100111100001110011001211212221112211222111111221212222212112122211212211211122122112211122211111111111111111111", "positions_angstrom": [[2.061, 3.61, 18.815], [8.002, 7.991, 6.203], [7.133, 3.147, 7.574], [7.769, 6.836, 9.75], [1.022, 5.751, 10.619], [8.863, 3.274, 5.666], [6.727, 7.056, 5.816], [1.797, 2.548, 8.653], [8.602, 5.798, 14.551], [2.433, 5.023, 15.504], [3.378, 7.021, 10.798], [3.029, 1.208, 6.739], [9.118, 6.25, 11.931], [2.594, 10.093, 14.67], [9.59, 2.879, 11.968], [3.642, 4.969, 14.425], [7.755, 9.486, 5.541], [6.931, 1.698, 5.317], [3.764, 3.183, 11.874], [2.98, 0.014, 11.768], [6.109, 5.636, 7.949], [7.339, 0.576, 7.677], [8.08, 3.559, 11.736], [2.779, 5.827, 8.554], [5.842, 5.8, 6.362], [6.678, 1.872, 8.444], [9.803, 2.257, 8.121], [6.895, 0.259, 6.118], [3.808, 8.652, 9.522], [0.792, 6.572, 13.128], [0.124, 5.686, 11.973], [10.271, 7.116, 8.334], [10.006, 3.238, 6.803], [1.456, 9.995, 11.373], [5.409, 3.113, 11.868], [5.298, 10.439, 6.121], [6.166, 4.981, 10.314], [6.659, 3.558, 10.917], [10.113, 4.796, 7.249], [2.876, 5.554, 6.955], [8.895, 7.682, 8.992], [6.948, 2.268, 9.96], [9.504, 1.869, 13.207], [4.015, 9.674, 10.819], [8.121, 6.656, 13.197], [10.315, 2.267, 10.643], [8.03, 8.326, 7.787], [3.213, 4.29, 10.812], [1.516, 6.285, 6.37], [3.444, 3.713, 13.396], [0.856, 9.398, 9.919], [4.183, 9.732, 8.286], [3.429, 9.958, 13.24], [0.881, 2.665, 6.154], [4.234, 6.1, 6.231], [9.83, 8.706, 10.021], [3.172, 1.657, 11.663], [2.124, 8.596, 9.272], [2.614, 5.723, 10.196], [3.01, 3.944, 6.761], [10.464, 6.344, 6.91], [6.355, 4.455, 5.546], [4.367, 0.51, 7.324], [0.052, 4.118, 12.431], [0.607, 0.252, 9.071], [6.252, 6.34, 9.378], [2.219, 2.569, 7.073], [7.271, 3.165, 5.961], [0.412, 1.838, 9.2], [5.247, 7.647, 9.43], [9.401, 7.14, 5.904], [5.075, 1.674, 8.227], [5.676, 5.825, 19.061], [9.149, 9.441, 23.974], [5.278, 0.732, 18.224], [7.045, 9.288, 20.121], [5.649, 7.978, 22.581], [9.096, 5.543, 20.251], [2.149, 0.201, 22.394], [2.15, 2.726, 22.582], [7.4, 0.235, 24.35], [5.501, 7.728, 19.898], [9.364, 6.399, 18.388], [3.985, 6.836, 20.808], [7.398, 6.859, 22.87], [3.897, 5.485, 24.342], [1.981, 6.346, 18.583], [1.994, -0.004, 20.218], [2.15, 9.443, 23.975], [3.9, 8.293, 24.402], [9.147, 0.195, 22.391], [5.694, 0.535, 20.252], [7.556, 1.273, 20.816], [0.188, 4.326, 20.386], [10.169, 8.898, 17.348], [7.284, 6.594, 20.8], [5.269, 5.809, 17.137], [3.899, 0.235, 24.345], [2.149, 7.976, 22.583], [1.536, 0.735, 14.328], [5.65, 5.452, 22.389], [2.075, 5.199, 20.168], [3.899, 1.61, 22.875], [9.149, 2.721, 22.586], [5.649, 4.194, 23.971], [7.396, 3.045, 24.4], [3.898, 6.862, 22.872], [3.879, 9.773, 17.808], [7.398, 8.293, 24.397], [3.784, 2.663, 18.928], [4.383, 9.455, 19.954], [0.4, 3.042, 24.4], [7.812, 4.124, 19.752], [5.65, 9.444, 23.974], [9.151, 7.972, 22.582], [0.396, 5.483, 24.35], [8.816, -0.246, 20.323], [4.838, 3.842, 17.575], [9.152, 5.445, 22.39], [1.549, 6.764, 14.858], [2.143, 5.45, 22.392], [3.9, 3.044, 24.4], [0.496, 1.308, 20.661], [0.613, 7.757, 18.814], [0.399, 6.856, 22.876], [-0.007, 6.581, 16.08], [5.903, 4.539, 20.526], [9.29, 4.227, 16.69], [0.4, 8.292, 24.402], [7.398, 5.486, 24.342], [4.88, 7.866, 17.797], [2.149, 4.194, 23.974], [7.398, 1.608, 22.876], [0.392, 6.791, 20.681], [3.789, 1.358, 20.761], [0.4, 1.607, 22.874], [5.649, 2.727, 22.58], [0.214, 1.096, 16.756], [5.764, 2.633, 19.752], [0.122, 9.34, 20.128], [5.652, 0.201, 22.393], [9.149, 4.193, 23.974], [0.397, 0.233, 24.346], [2.65, 0.94, 18.549], [9.593, 9.836, 13.49], [8.644, -0.127, 15.527], [8.652, 0.483, 18.418], [7.989, 8.229, 13.366], [9.01, 5.816, 16.606], [0.018, 2.694, 18.861], [7.039, 4.135, 14.265], [0.572, 2.566, 14.929], [7.002, 2.617, 17.864], [2.194, 9.021, 18.696], [4.944, 7.636, 12.517], [5.073, 5.022, 15.177], [1.829, 8.684, 14.951], [3.623, 10.253, 15.901], [7.173, 5.895, 16.746], [3.895, 4.168, 20.405], [9.527, -0.082, 16.959], [6.661, 5.932, 12.926], [3.451, 6.45, 13.76]]}, "run_times": ["melt and quench of 2 cells with the learned potential PET-MAD, 64 runs (163 atoms): 3,244 to 5,828 s each on 4 vCPUs (AMD EPYC, Intel Xeon).", "r²SCAN relaxation, 127 runs (163 atoms): 108 to 819 s each on 16 vCPUs (AMD EPYC, Intel Xeon).", "HSE06 single point, 4 runs (163 atoms): 756 to 891 s each on 16 vCPUs (AMD EPYC)."]}